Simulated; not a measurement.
{"formula": "AgAu6Ga", "space_group": "P4/mmm", "property": "Bader charges", "method": {"name": "r²SCAN, with Bader's analysis of the density", "program": "our DFT code", "known_error": "In our tests on over 100 crystals, our DFT code's and VASP's mean charges of an element differed by 0.01 e in the median, and by about 0.3 e at most, in perchlorates, where our DFT code's match a calculation with all the electrons."}, "notes": ["Sites are numbered by element in the order of the structure's list, and are given only where an element's atoms differ by 0.05 e or more.", "A Bader charge is not an oxidation state: in a salt it's usually smaller, and in an alloy it also counts how the atoms share the space.", "Our own script averages the atoms' charges, and gives any maximum of the density on a bond between two like atoms of a non-metal or metalloid to those atoms.", "Electrons between the atoms, as in an electride, count as an atom's unless the density has a maximum there.", "The values leave out spin–orbit coupling."], "values": {"mean_charges_e": {"Ag": 0.28, "Au": -0.17, "Ga": 0.73}, "charges_of_unlike_sites_e": {"Au1": -0.11, "Au2": -0.22, "Au3": -0.17}, "mean_basin_volumes_Å3": {"Ag": 15.3, "Au": 18.3, "Ga": 12.9}}, "structure": {"cell": {"a": 4.119, "c": 8.145}, "sites": [["Ag", "1a", 0, 0, 0], ["Au", "1c", 0.5, 0.5, 0], ["Au", "1d", 0.5, 0.5, 0.5], ["Au", "4i", 0, 0.5, 0.2542], ["Ga", "1b", 0, 0, 0.5]], "relaxed_in": "r²SCAN", "starting_structure": "a calculated one from the Alexandria database"}, "ground_state": {"method": "r²SCAN", "program": "our DFT code", "energy_above_hull_meV_per_atom": 44, "magnetic_order": "none"}, "run_times": {"this_property": ["Our DFT code, r²SCAN single point with Bader charges (8 atoms, 648 k-points): 43 s on 4 vCPUs (Intel Xeon)."]}}